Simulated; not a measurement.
{"step": "cyclo[C(CHC)CCCHCH]* → CCHCHC(C)CHC*", "face": "Ru(0001)", "about": "Part of a network of reactions for the thermal atomic layer deposition of Ru on itself. The slab was cut from the crystal at rev-vdW-DF2's lattice (a = 2.711, c = 4.276 Å), and is 6.4 Å thick, with its lowest 50% of atoms held. In rev-vdW-DF2's tests of this slab with Cl, CO and an adatom, a finer k-mesh than the energies' moved an energy of adsorption by up to 0.01 eV (0.5%), a wider cell (where the site was the same) by 0.01 eV (0.6%), and more held layers by 0.07 eV (3.3%), where the percentages are of those energies' mean size.", "method": "Plane-wave PAW DFT in our DFT code. rev-vdW-DF2 made the structures and vibrations, from starts that learned potentials proposed, and r²SCAN+rVV10, optB88-vdW and RPBE are single points on those structures. optB88-vdW is close kin to rev-vdW-DF2, so their agreement shows little, and RPBE has no dispersion, so it binds large fragments too weakly. A star marks what is adsorbed. Each fragment is alone in its cell on a clean face, where a film that grows is crowded and rough. Energies are electronic, with no zero-point energy unless they say so. The slab is Ru64, with its lowest 32 atoms held, in a cell of 1.02 nm² by 25 Å, with a dipole correction. Its k-mesh is 2×2 shifted for structures and 3×3 shifted for energies, which are extrapolated from a Gaussian smearing of 0.2 eV. Each energy had a search for lower electronic states. rev-vdW-DF2's also tested for a magnet, and the other methods have spin only where it found one. Wavenumbers are with the slab held still, so by the reduced mass the stretch of a bond to one of its atoms is too low, by up to about half where that atom is much the lighter. Reactants and products are each at their lowest found, and apart, from runs that aren't among those timed here. Atoms count as bonded within 1.22 times the sum of their covalent radii plus 0.1 Å, and hollows of different stacking aren't told apart.", "search": "The learned potential PET-MAD began 18 scans and 40 guesses with the bonds half made, and refined the lowest, which it also tried at 24 other places. Another learned potential climbed from 32 copies of the lowest tops. DFT tried 2 of the lowest paths, and a lower one may exist. Moves between sites and conformers are taken to be faster than the step. One calculator jumped between all these structures, which is the likely cause of any warning on its trajectory's energy.", "known_errors": ["Against 15 barriers of small molecules on Ru, Rh, Ir and NiAl, derived from measurements (three are those of functionals that match molecular beams, one of them RPBE), the mean absolute error was 0.41 eV (46% of the mean size) in rev-vdW-DF2, 0.50 (55%) in r²SCAN+rVV10, 0.35 (39%) in optB88-vdW and 0.16 (18%) in RPBE. On average rev-vdW-DF2 put the 7 from the gas 0.56 eV (77%) too low, the 5 splittings on the surface 0.29 eV (31%) too low and the 3 recombinations 0.28 eV (22%) too high. In rev-vdW-DF2, 29 differences between them of over 0.2 eV (0.87 on average) were 58% off, and 86% had the right sign. So rev-vdW-DF2 missed our pass mark (0.2 eV and 25%, with differences under 50% off and 85% right in sign). RPBE met it. Trends between faces are barely tested. No measured case had a halogen, a precursor or a large ligand, or was on Mo or a silicide.", "A random 162 steps were searched again on PET-MAD alone, about three times as hard and from another seed. In rev-vdW-DF2 its top was over 0.1 eV lower (about 14% of a typical barrier) in 24, and that much higher in 11. Only 10 of the lower ones were converged saddles that lead to the products, and those were at most 0.5 eV lower.", "As a test of the program alone, VASP made r²SCAN+rVV10 single points on the same structures for 1099 steps of smaller fragments without spin. Its barriers differed from our DFT code's by a mean 0.004 eV (0.6% of their mean size), and by at most 0.03."], "outcome": "The top is a saddle that was converged on DFT's forces, with a negative curvature along its mode. DFT relaxations from its two sides gave the structures before and after it. Those could stop at 0.05 eV/Å, so either may be a shelf and no true minimum.", "top_above_the_reactants_eV": {"rev-vdW-DF2": 0.46, "r²SCAN+rVV10": 0.62, "optB88-vdW": 0.35, "RPBE": 0.17, "range": "0.45 eV, 112% of their mean size (0.27 eV without RPBE)"}, "reaction_energy_eV": {"rev-vdW-DF2": -0.88, "r²SCAN+rVV10": -0.9, "optB88-vdW": -0.82, "RPBE": -0.79, "range": "0.11 eV, 13% of their mean size (0.08 eV without RPBE)", "signs": "agree"}, "rates": {"about": "By transition-state theory, at kT/h over the highest in free energy of the top and the two sides, with no tunnelling, diffusion or count of equivalent paths. Where two fragments meet, a constant is per site, and is to be multiplied by both coverages. The adsorbate's atoms vibrate harmonically on a rigid slab, with imaginary modes and those under 50 cm⁻¹ raised to that, which understates the entropy of what is loosely bound.", "°C": [200, 300, 400], "forward": {"rev-vdW-DF2_zero_point_change_to_the_top_eV": -0.08, "rev-vdW-DF2_prefactor_over_the_top_at_300_°C_per_s": "5.9e+13", "log10_rate_constant_per_s": {"rev-vdW-DF2": [9.7, 10.5, 11.1], "r²SCAN+rVV10": [7.9, 9.0, 9.8], "optB88-vdW": [10.9, 11.5, 11.9], "RPBE": [12.8, 13.1, 13.1], "range": [4.9, 4.1, 3.3], "range_without_RPBE": [3.0, 2.5, 2.1]}}, "backward": {"rev-vdW-DF2_zero_point_change_to_the_top_eV": -0.02, "rev-vdW-DF2_prefactor_over_the_top_at_300_°C_per_s": "5.7e+13", "log10_rate_constant_per_s": {"rev-vdW-DF2": [-0.3, 2.2, 4.0], "r²SCAN+rVV10": [-2.4, 0.5, 2.6], "optB88-vdW": [1.4, 3.7, 5.2], "RPBE": [3.8, 5.6, 6.7], "range": [6.2, 5.1, 4.1], "range_without_RPBE": [3.8, 3.2, 2.6]}}}, "in_rev-vdW-DF2": {"apart": {"cyclo[C(CHC)CCCHCH]*": "C to 3 Ru; C to 1 Ru (×4); C to 2 Ru (×2)", "CCHCHC(C)CHC*": "C to 3 Ru (×3); C to 1 Ru (×4)"}, "along_the_path": {"before": {"eV_against_the_top_on_the_structures_mesh": -0.33, "parting_C5–C6_Å": 1.5, "bonded": "C to 3 Ru (×3)"}, "top": {"eV_against_the_top_on_the_structures_mesh": 0.0, "parting_C5–C6_Å": 1.97, "bonded": "C to 3 Ru (×3)"}, "after": {"eV_against_the_top_on_the_structures_mesh": -1.18, "parting_C5–C6_Å": 2.7, "bonded": "C to 3 Ru (×3); C to 1 Ru (×4)"}}, "at_the_top": {"bonds_to_the_slab_Å": {"C1–Ru(s)": [2.01, 2.04, 2.1], "C5–Ru(s)": [2.0, 2.07, 2.07], "C6–Ru(s)": [1.99, 2.1, 2.48]}, "own_bonds_Å": {"C1–C2": 1.43, "C2–C4": 1.42, "C4–C5": 1.45, "C6–C7": 1.43, "C4–C9": 1.43, "C7–C9": 1.38}, "bader_charge_e": -1.2, "bader_charges_e": {"C1": -0.5, "C2": -0.01, "C4": 0.01, "C5": -0.46, "C6": -0.41, "C7": 0.0, "C9": -0.0}, "work_function_eV": {"clean": 5.3, "with_it": 4.59}, "d_band_centre_of_the_bonded_atoms_when_clean_eV": -1.46, "largest_move_of_a_slab_atom_Å": 0.17, "wavenumbers_cm-1": "235i 79 169 233 279 325 346 370 386 444 490 583 596 691 713 755 797 879 975 1067 1093 1120 1201 1248 1298 1411 1419 3058 3079 3113", "structure_Å": "C1 0.00 0.00 1.34; C2 -0.12 -0.73 2.57; H3 -0.73 -0.39 3.40; C4 0.59 -1.95 2.59; C5 1.22 -2.26 1.32; C6 1.55 -4.18 1.59; C7 1.26 -4.16 3.00; H8 1.41 -5.07 3.57; C9 0.71 -3.01 3.54; H10 0.38 -2.94 4.58; Ru(s) -1.46 -0.82 0.07; Ru(s) 1.36 -0.75 0.01; Ru(s) -0.04 1.60 0.12; Ru(s) -0.11 -3.19 0.04; Ru(s) 2.70 -3.14 0.17; Ru(s) 1.33 -5.48 0.11"}}, "run_times": ["a search for a fragment's poses with the learned potential PET-MAD (74 atoms): 322 s on 16 vCPUs (AMD EPYC).", "a search for a step's saddles with the learned potential PET-MAD (74 atoms): 1,006 s on 16 vCPUs (AMD EPYC).", "rev-vdW-DF2 search for a saddle and its ends in our DFT code, with the learned potential PET-MAD choosing the steps, 2 runs (74 atoms): 415 to 445 s each on 16 vCPUs (AMD EPYC).", "rev-vdW-DF2 relaxation of a slab in our DFT code (64 atoms): 29 s on 16 vCPUs (AMD EPYC).", "rev-vdW-DF2 single point on a slab in our DFT code, with a search for lower electronic states, 3 runs (64 to 74 atoms): 18 to 319 s each on 16 vCPUs (AMD EPYC).", "r²SCAN+rVV10 single point on a slab in our DFT code, with a search for lower electronic states, 2 runs (64 to 74 atoms): 115 to 135 s each on 16 vCPUs (AMD EPYC).", "optB88-vdW single point on a slab in our DFT code, with a search for lower electronic states, 2 runs (64 to 74 atoms): 35 to 49 s each on 16 vCPUs (AMD EPYC).", "RPBE single point on a slab in our DFT code, with a search for lower electronic states, 2 runs (64 to 74 atoms): 31 to 41 s each on 16 vCPUs (AMD EPYC).", "searches for saddles and their ends with a learned potential, and not DFT (74 atoms): 17 s on one shared H100.", "rev-vdW-DF2 force constants of an adsorbate by finite differences in our DFT code, 2 runs (74 atoms): 372 to 418 s each on 16 vCPUs (AMD EPYC)."]}